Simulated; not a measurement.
{"formula": "Fr3TlCl4", "space_group": "P2/c", "property": "relaxed structure and formation energy", "method": {"name": "r²SCAN+rVV10", "program": "our DFT code", "known_error": "On compounds with a large volume per atom in our tests, it missed measured formation enthalpies by 0.06 eV per atom and volumes by 1.7% on average."}, "notes": ["The values with spin–orbit coupling rest on a further run, with no atom moved. All the others leave it out. In our tests on six compounds, our DFT code and VASP differed by 0.01 eV per atom on average in the coupling's effect on the formation energy.", "The hull is built from a list of measured and predicted phases of these elements, in the same method. Most of those were relaxed by a learned potential and then loosely by DFT, which in a few left the potential's cell as it was.", "A label such as Fr1 counts that element's sites, in the structure's order.", "The formation energy is relative to bcc Fr (a calculated form, as the solid has never been made), hcp Tl and Cl₂ molecules.", "Our list of phases has no other structure of this formula, so none was compared.", "Nearly all the compounds of Fr from which the hull is built are copies of like elements' compounds, so a missing competing phase is likelier than usual.", "Francium has no stable isotope, so this crystal is radioactive.", "Without spin–orbit coupling, the gap in r²SCAN+rVV10 of a halide of Tl or Pb is typically about 10% too narrow.", "With spin–orbit coupling a gap in r²SCAN+rVV10 is usually too narrow, so it needn't be nearer the real one than the gap without."], "values": {"formation_energy_eV_per_atom": -1.945, "energy_above_hull_meV_per_atom": 58, "band_gap_eV": 4.33, "gap_is_direct": true, "least_direct_gap_eV": 4.33, "density_g_per_cm3": 5.15, "volume_Å3_per_atom": 40.91, "magnetic_order": "none", "formation_energy_with_spin_orbit_eV_per_atom": -1.924, "band_gap_with_spin_orbit_eV": 4.07, "least_direct_gap_with_spin_orbit_eV": 4.07, "dimensions_of_bonding": 3, "is_polar": false, "nearest_neighbours_Å": {"Tl–Cl": 3.23, "Fr–Cl": 3.42}, "neighbours": {"Fr1": "6 Cl (2 at 3.43, 2 at 3.45 and 2 at 3.63 Å) [FrCl₆ octahedron, angles 84 to 96°]", "Fr2": "6 Cl (2 at 3.42, 2 at 3.59 and 2 at 3.62 Å) [FrCl₆ octahedron, angles 85 to 93°]", "Fr3": "6 Cl (2 at 3.45 and 4 at 3.48 Å) [FrCl₆ octahedron, angles 84 to 96°]", "Tl": "6 Cl (2 at 3.23, 2 at 3.28 and 2 at 3.35 Å) [TlCl₆ octahedron, angles 85 to 93°]", "Cl1": "1 Tl at 3.35 Å and 5 Fr at 3.42 to 3.62 Å", "Cl2": "2 Tl at 3.23 and 3.28 Å and 4 Fr at 3.43 to 3.63 Å"}, "lowest_mixture_of_other_formulas": [{"formula": "FrCl", "space_group": "Pm-3m", "share_of_atoms": 0.75, "formation_energy_eV_per_atom": -2.266, "structure_is_by_analogy": true}, {"formula": "TlCl", "space_group": "Pm-3m", "share_of_atoms": 0.25, "formation_energy_eV_per_atom": -1.214, "structure_is_from": "the Materials Project"}], "energy_above_that_mixture_meV_per_atom": 58}, "structure": {"cell": {"a": 8.448, "b": 9.784, "c": 8.413, "beta": 109.74}, "sites": [["Fr", "2e", 0, 0.1222, 0.25], ["Fr", "2e", 0, 0.6304, 0.25], ["Fr", "2f", 0.5, 0.3733, 0.25], ["Tl", "2f", 0.5, 0.8807, 0.25], ["Cl", "4g", 0.2569, 0.3638, 0.511], ["Cl", "4g", 0.2749, 0.1117, -0.0005]], "relaxed_in": "r²SCAN+rVV10", "before_relaxation": {"source": "a guess, made by putting other elements into another crystal's structure, with its cell estimated from like compounds, by learned potentials and a fit to DFT's volumes", "space_group": "P2/c", "cell": {"a": 8.538, "b": 9.876, "c": 8.536, "beta": 109.61}, "sites": [["Fr", "2e", 0, 0.1228, 0.25], ["Fr", "2e", 0, 0.6295, 0.25], ["Fr", "2f", 0.5, 0.374, 0.25], ["Tl", "2f", 0.5, 0.8795, 0.25], ["Cl", "4g", 0.2544, 0.3654, 0.509], ["Cl", "4g", 0.2693, 0.114, 0.0006]]}}, "notes_on_the_results": {"notes": ["DFT reaches this structure both by itself and after a learned potential has taken the relaxation's first steps. No distortion of lower symmetry was looked for, except any that an order of spins or orbitals brings, so the crystal may be unstable against one.", "Through its 6 Cl, Tl shares edges with 2 Tl. That count leaves out Fr.", "The relaxed crystal is itself among the listed phases, one built by analogy with a form of Cs₃TlCl₄.", "No moments survive from a start with parallel spins.", "The band gap is direct, at the zone-boundary point k = (0.5, 0, 0). Here k is in the reciprocal axes of the conventional cell."]}, "run_times": {"relaxation_and_ground_state": ["The learned potential PET-MAD, first guess at the structure, which DFT may not use (16 atoms): 24 s on 4 vCPUs (Intel Xeon).", "Our DFT code, r²SCAN+rVV10 single point, 2 runs (16 atoms, 16 k-points, spin-polarised): 39 to 69 s each on 16 vCPUs (Intel Xeon).", "Our DFT code, r²SCAN+rVV10 single point (16 atoms, 8 k-points): 32 s on 4 vCPUs (Intel Xeon).", "Our DFT code, r²SCAN+rVV10 relaxation, 4 runs (16 atoms): from 37 s (60 k-points, 2 steps) to 2.1 min (16 k-points, 10 steps) on 16 vCPUs (Intel Xeon), summing to 4.5 min.", "Our DFT code, r²SCAN+rVV10 single point with band energies, 3 runs (16 atoms, 16 k-points): from 19 s (bands at 10 k-points) to 36 s (bands at 60 k-points) on 16 vCPUs (Intel Xeon), summing to 76 s.", "Our DFT code, r²SCAN+rVV10+SOC single point with band energies, 2 runs (16 atoms, 8 k-points): 1.8 min (bands at 13 k-points) and 28 min (with a search for the band edges over many further k-points) on 16 vCPUs (Intel Xeon).", "Together these used 9.9 vCPU-hours."]}}